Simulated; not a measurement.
{"formula": "In3Sn4Bi", "space_group": "Pmn2_1", "property": "plasma frequency and Fermi velocity", "method": {"name": "r²SCAN", "program": "The DFT code and BoltzTraP2 26.3.1", "known_error": "In our tests on 28 metals, its plasma frequencies missed the measured ones by 13% in the median and were mostly too high, most of all in the magnets Fe and FeSn, at 1.7 and 2.6 times the measured."}, "notes": ["BoltzTraP2 interpolated the bands from 1408 irreducible k-points. The sums over the Fermi surface are at 300 K, without spin–orbit coupling. The plasma frequency is Drude's, unscreened. All electrons are taken to have one mean free path λ, which isn't calculated. Correlations that make electrons heavier are left out.", "The remaining notes are on the crystal's structure and ground state.", "r²SCAN puts grey tin, the reference for Sn, about 0.1 eV per atom too far below white tin, the metal (against the real difference in Mehl et al., arXiv:2010.07168). So a metal's formation energy can be about 0.1 eV too high for each Sn atom, as our fit to measured intermetallics also finds, with a wide scatter. That changes its energy above the hull only where elemental Sn is a competing phase."], "caution": "The crystal's structure or ground state is in some doubt; see the notes after the results.", "values": {"plasma_frequency_eV": 5.13, "rms_fermi_velocity_1e5_m_per_s": 8.17, "resistivity_times_mean_free_path_1e-16_ohm_m2": 16.3, "lowest_plasma_frequency_eV": 4.82, "highest_plasma_frequency_eV": 5.63, "resistivity_times_mean_free_path_along_best_axis_1e-16_ohm_m2": 13.5, "resistivity_times_mean_free_path_along_worst_axis_1e-16_ohm_m2": 18.3}, "structure": {"cell": {"a": 8.468, "b": 6.275, "c": 8.612}, "sites": [["In", "2a", 0, -0.2362, 0], ["In", "4b", 0.2271, 0.9797, 0.3028], ["Sn", "2a", 0, -0.0012, 0.5755], ["Sn", "2a", 0, 0.4965, 0.5744], ["Sn", "4b", 0.2344, 0.4908, 0.3087], ["Bi", "2a", 0, 0.2671, 0.0814]], "relaxed_in": "r²SCAN", "starting_structure": "a calculated one from the Alexandria database"}, "ground_state": {"method": "r²SCAN", "program": "dft", "energy_above_hull_meV_per_atom": 108, "magnetic_order": "none"}, "notes_on_the_results": {"notes": ["The plasma frequency is 5.63 eV along b, 4.88 along c and 4.82 along a, with a root mean square of 5.13. On their own k-mesh, these sums have 0.43 states per eV and atom at the Fermi level.", "The resistivity times λ is 13.5 × 10⁻¹⁶ Ω m² along b, 18.3 along a and 18.3 along c, with a harmonic mean of 16.3.", "The remaining notes are on the crystal's structure and ground state.", "The crystal's relaxation moved far from the starting structure."]}, "run_times": {"this_property": ["r²SCAN single point with band energies, 9 runs (16 atoms, 120 k-points): from 29 s (bands at 39 k-points) to 6.7 min (bands at 1,408 k-points) on 16 vCPUs, summing to 17 min.", "BoltzTraP2, band interpolation and Boltzmann transport, 5 runs (16 atoms, 10 bands): from 6 s (39 irreducible k-points) to 17 s (1,408 irreducible k-points) on 4 vCPUs (AMD EPYC), summing to 49 s.", "Together these used 4.5 vCPU-hours."]}}